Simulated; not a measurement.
{"reaction": "[VO₂(OH)₂]⁻ + C₆H₆O₂ ⇌ [VO(C₆H₄O₂)(OH)₂]⁻ + H₂O", "what": "Exchange of hydroxide, oxide or water for C₆H₆O₂, to give V(V) with 1 × catecholate, at a net charge of −1", "ligand": {"name": "catecholate", "as_a_neutral_molecule": "C₆H₆O₂", "SMILES_without_its_movable_protons,_and_with_its_donors_numbered": "[O-:1]c1ccccc1[O-:2]"}, "about": "An equilibrium in water at 25 °C and infinite dilution, of the sort that decides what wet etches, cleans and polishes dissolve and keep in solution. A complex here has one central atom, and is given in its lowest form found, with whatever number of bound waters that has. Ions and ligands are crossed to fill series, so many of these species would really precipitate, polymerise or react further, or form too slowly to be seen, and none of that is considered.", "series": ["Exchange of hydroxide, oxide or water for C₆H₆O₂, to give M(V) with 1 × catecholate, at a net charge of −1", "Exchange of hydroxide, oxide or water for L, with a charge of 0, to give V(V) with 1 × L, at a net charge of −1", "Exchange of hydroxide, oxide or water for C₆H₆O₂, to give V(V) with n × catecholate, at a net charge of −1", "Exchange of hydroxide, oxide or water for C₆H₆O₂, to give V(V) with 1 × catecholate, at a net charge of q"], "method": {"solvent": "There are two models of the water, both inside a continuum. The fuller one gives each solute 12 explicit outer waters, beyond any that are bound to its centre. The other has no outer waters. The continuum has no hydrogen bonds, and hydrates small or highly charged ions too weakly, so without outer waters a reaction that neutralises charge is often too favourable by many powers of ten.", "structures": "The learned potential OrbMol-v2, with a cheap continuum and corrections from DFT, searched the number of bound waters, the donors, the protons' places, the shape and the conformation. The lowest forms were then relaxed in B3LYP-D4 by PySCF, in C-PCM water with SMD's radii, with def2-SVP on H to F, def2-TZVP on heavier atoms (less the main groups' f functions), and diffuse functions on N, chalcogens and halogens. They were ranked by their free energy in ωB97M-V, the main method, less 8 kJ/mol for each bound water, which is our estimate of its gain from outer waters. The lowest was given outer waters, as were any close second and any likely form with one or two more bound waters, which may last only among outer ones. The lowest of those was then taken, by that method and the potential's vibrations, or by DFT's own where those were in doubt. It's used in every method. The model with no outer waters uses the form from which that cluster was begun, which needn't be its own lowest. Except under its clusters, a species is described below as it is with no outer waters.", "outer_waters": "The learned potential searched about 250 arrangements of the outer waters on that form, and B3LYP-D4 relaxed the whole of the likeliest cluster in which the solute keeps its protons and ligands. Its vibrations are from one-sided differences of DFT's forces, less the potential's estimate of their anharmonic error. A solute X has the chemical potential of X(H₂O)₁₂, less that of (H₂O)₁₂ at a twelfth of the liquid's concentration. One minimum so stands for the liquid's many arrangements. Bound waters may come off as it relaxes, which leaves more than 12 outer ones, and those further ones are subtracted at water's own chemical potential. The solute's conformation isn't searched again among the waters, so it may keep an inner hydrogen bond that they would really open. A free ligand, or an ion with only water's ligands, usually has the mean of two or three independent searches. Any CCSD(T) value with outer waters is ωB97M-V's, plus what CCSD(T) changes in the reaction without them, in which each proton is for this counted as H₃O⁺ less H₂O. There is none if a species has another form among the waters.", "free_energies": "All methods share the terms for nuclear motion: a rigid rotor with B3LYP-D4's unscaled harmonic vibrations, from differences of its forces, with Grimme's free-rotor entropy for modes under about 100 cm⁻¹. Small imaginary wavenumbers, which waters' nearly free turns often give, count as real. The terms include the spin's multiplicity and the symmetry number, which for a complex and its clusters is that of its donors on the nearest ideal polyhedron, halved if it's chiral and its ligand isn't. A linear complex has the whole molecule's, if that is larger. Other forms, conformers and orbital degeneracy aren't counted. Solutes are at 1 mol/L, and water is the pure liquid.", "stand_ins": "So it searched again, with a closed-shell element standing in for the centre, for the forms and outer waters of [VO₂(OH)₂]⁻, and for the forms and outer waters of [VO(C₆H₄O₂)(OH)₂(H₂O)]⁻. DFT relaxed both results with the real element, and the second was taken if it was clearly lower or a new form.", "energies": "Final energies are single points by PySCF, in the def2-TZVPD basis with density fitting, in SMD's continuum of water at 25 °C, with SMD18's radii for Br and I and at least 2 Å for each metal. Elements past Kr have def2's scalar-relativistic core potentials, and there is no other relativity, no spin–orbit coupling and no counterpoise correction. The second continuum is C-PCM, with 1.2 times the van der Waals radii (1.32 Å for H, and at least 2.4 Å for metals) and no surface tensions. The values in a vacuum are on the same structures. There most ions with two or more negative charges don't bind their last electrons, which only the basis holds in. CCSD(T) is a composite estimate of its basis limit in a vacuum, with ωB97M-V's solvation energy added: Hartree–Fock in quadruple zeta, MP2's correlation extrapolated from triple and quadruple zeta (both by PySCF), and Psi4's DLPNO-CCSD(T) less its local MP2 in triple zeta, with its normal cut-offs, but for a tight one on pairs and looser ones on triples. The bases are jun-cc-pV(n+d)Z for H, B to F and Al to Cl, cc-pwCVnZ for the d block, and aug-cc-pwCVnZ less its highest diffuse shell for the heavier p block, with core potentials from Cu on. The d block's outer cores and the heavier p block's d shells are correlated, and other cores are frozen. On 14 small reactions of ours, the local approximation was 0.014 eV (0.6% of their mean size) from canonical CCSD(T) on average, and at most 0.04 eV (3%), and bound every complex a little too weakly. The local approximation can err more for a metal's oxo ions than for other species. On seven such reactions it was within 0.04 eV of canonical CCSD(T) for four, and off by 1.0, 2.2 and 2.3 powers of ten for the rest, the last being for HMnO₄'s pKa with no outer waters, which it puts at −2.0 against the canonical −4.3 (about 50% off).", "water": "With outer waters, a water molecule's chemical potential is the step from (H₂O)₁₂ to (H₂O)₁₃, by the means of about 16 searches of each. Without them, it's that of one molecule in the continuum, at 55.34 mol/L.", "properties": "Charges, spins and Wiberg's bond orders are of ωB97M-V's orbitals in SMD, in intrinsic atomic orbitals that are built on the free atoms' Hartree–Fock orbitals. The frontier levels are that calculation's too, where the lowest empty one is often a diffuse state, and the dipole is about the centre of mass.", "tests": "Of 464 species that were searched again with twice the starts, 13 came out over 14 kJ/mol lower with outer waters, which is 2.5 powers of ten in a constant, and 13 as much higher. The largest fall was 25 kJ/mol. Of 925 searches of outer waters on ions that had several, 1 ended over 25 kJ/mol above their middle one, or the lower of two. Such a stray is left out, but wouldn't be noticed in a complex with a ligand, which nearly always has only one. In 189 reactions with no outer waters, ωB97M-V/def2-QZVPPD was 2.9 kJ/mol from the main method on average (4.2% of their free energies' mean size). In 189 reactions with no outer waters, ωB97M-V by Psi4 was 0.9 kJ/mol from the main method on average (1.3% of their free energies' mean size).", "runs": "The runs below include those on rival forms, whose warnings needn't apply to the forms that are used."}, "doubts": ["Some of these results are doubtful; see the notes after them."], "results": [{"model": "with 12 outer waters", "equation": "[VO₂(OH)₂]⁻ + C₆H₆O₂ ⇌ [VO(C₆H₄O₂)(OH)₂]⁻ + H₂O", "known_error": "We found too few measured constants of this sort to check it. As a rough guide, this is the check of our binding constants. Against 553 binding constants that were measured, or follow from measured constants, ωB97M-V's values with 12 outer waters were 2.5 powers of ten off on average (50% of their mean size), with a mean error of +1.8.", "scatter": "Independent searches of one solute's outer waters scatter by about 6 kJ/mol, which here is a standard deviation of about 1.3 in the value.", "log₁₀ K of exchange": {"ωB97M-V": 0.1, "PBE0-D3(BJ)": -1.3, "r²SCAN-D4": 1.0}, "agreement": "The 3 methods differ in sign, and span 2.3. They share the structures and the model of the water, whose errors aren't in that spread."}, {"model": "with no outer waters", "equation": "[VO₂(OH)₂]⁻ + C₆H₆O₂ ⇌ [VO(C₆H₄O₂)(OH)₂(H₂O)]⁻", "known_error": "We found too few measured constants of this sort to check it. As a rough guide, this is the check of our binding constants. Against 553 binding constants that were measured, or follow from measured constants, ωB97M-V's values with no outer waters were 9.3 powers of ten off on average (185% of their mean size), with a mean error of +9.3.", "log₁₀ K of exchange": {"ωB97M-V": -3.6, "PBE0-D3(BJ)": -3.3, "r²SCAN-D4": 0.0, "LC-ωPBE-D3(BJ)": -4.5}, "in_another_continuum": {"ωB97M-V in C-PCM": -2.6}}], "free_energy's_parts_kJ_per_mol": {"ωB97M-V energy in a vacuum": -65.4, "ωB97M-V SMD solvation": 41.3, "B3LYP-D4 nuclear motion, with spin and symmetry": 44.8, "total with no outer waters": 20.6, "ωB97M-V change to the model with outer waters": -21.0, "total with 12 outer waters": -0.4}, "species": [{"species": "[VO₂(OH)₂]⁻", "spin": "singlet", "coordination_number": 4, "shape": "tetrahedral", "bonds_to_the_centre": [{"donor": "O", "B3LYP-D4_lengths_Å": [1.628, 1.633], "ωB97M-V_bond_orders": [1.69, 1.68]}, {"donor": "OH", "B3LYP-D4_lengths_Å": [1.829, 1.829], "ωB97M-V_bond_orders": [0.76, 0.76]}], "ωB97M-V_charges_e": {"V": 1.43, "OH, on average": -0.47, "O, on average": -0.75}, "most_positive_proton": {"on": "O", "ωB97M-V_charge_e": 0.404, "B3LYP-D4_bond_length_Å": 0.971}, "ωB97M-V_levels_eV": {"highest filled": -10.254, "lowest empty": 0.835}, "ωB97M-V_dipole_D": 5.62, "ωB97M-V_SMD_solvation_energy_kJ_per_mol": -290.9, "CCSD_T1_diagnostic": 0.0321, "B3LYP-D4_zero_point_energy_kJ_per_mol": 84.0, "symmetry_number": 2, "searched": {"relaxations by the learned potential": 528, "constitutions ranked by DFT": 24, "forms that DFT began to relax": 11}, "its_clusters_with_outer_waters": [{"hydrogen_bonds_given_to_the_outer_waters": 2, "hydrogen_bonds_taken_from_them": 6, "ωB97M-V_charge_on_them_e": -0.19, "B3LYP-D4_bonds_to_the_centre_Å": {"O": [1.629, 1.656], "OH": [1.798, 1.811]}, "ωB97M-V_chemical_potential_less_that_with_no_outer_waters_kJ_per_mol": 3.6}, {"hydrogen_bonds_given_to_the_outer_waters": 2, "hydrogen_bonds_taken_from_them": 6, "ωB97M-V_charge_on_them_e": -0.18, "B3LYP-D4_bonds_to_the_centre_Å": {"O": [1.641, 1.649], "OH": [1.788, 1.813]}, "ωB97M-V_chemical_potential_less_that_with_no_outer_waters_kJ_per_mol": 5.6}, {"hydrogen_bonds_given_to_the_outer_waters": 2, "hydrogen_bonds_taken_from_them": 7, "ωB97M-V_charge_on_them_e": -0.22, "B3LYP-D4_bonds_to_the_centre_Å": {"O": [1.627, 1.655], "OH": [1.791, 1.824]}, "ωB97M-V_chemical_potential_less_that_with_no_outer_waters_kJ_per_mol": 5.6}]}, {"species": "C₆H₆O₂", "spin": "singlet", "the_ligands'_movable_protons_are_on": {"phenolic O": 2}, "most_positive_proton": {"on": "O", "ωB97M-V_charge_e": 0.426, "B3LYP-D4_bond_length_Å": 0.97}, "ωB97M-V_most_negative_donor's_charge_e": -0.57, "ωB97M-V_levels_eV": {"highest filled": -8.312, "lowest empty": 1.026}, "ωB97M-V_dipole_D": 3.54, "ωB97M-V_SMD_solvation_energy_kJ_per_mol": -33.1, "CCSD_T1_diagnostic": 0.0114, "B3LYP-D4_zero_point_energy_kJ_per_mol": 284.4, "symmetry_number": 1, "searched": {"relaxations by the learned potential": 132, "constitutions ranked by DFT": 1, "forms that DFT began to relax": 2}, "its_clusters_with_outer_waters": [{"hydrogen_bonds_given_to_the_outer_waters": 2, "hydrogen_bonds_taken_from_them": 3, "ωB97M-V_charge_on_them_e": 0.05, "ωB97M-V_chemical_potential_less_that_with_no_outer_waters_kJ_per_mol": 5.6}, {"hydrogen_bonds_given_to_the_outer_waters": 2, "hydrogen_bonds_taken_from_them": 3, "ωB97M-V_charge_on_them_e": 0.03, "ωB97M-V_chemical_potential_less_that_with_no_outer_waters_kJ_per_mol": 10.7}, {"hydrogen_bonds_given_to_the_outer_waters": 2, "hydrogen_bonds_taken_from_them": 3, "ωB97M-V_charge_on_them_e": 0.04, "ωB97M-V_chemical_potential_less_that_with_no_outer_waters_kJ_per_mol": 4.7}]}, {"species": "[VO(C₆H₄O₂)(OH)₂(H₂O)]⁻", "spin": "singlet", "coordination_number": 6, "shape": "distorted octahedral", "opposite_each_other": ["H₂O and O", "OH and phenolic O of C₆H₄O₂", "OH and phenolic O of C₆H₄O₂"], "bonds_to_the_centre": [{"donor": "phenolic O of C₆H₄O₂", "B3LYP-D4_lengths_Å": [1.944, 1.952], "ωB97M-V_bond_orders": [0.58, 0.56]}, {"donor": "O", "B3LYP-D4_lengths_Å": [1.595], "ωB97M-V_bond_orders": [1.96]}, {"donor": "OH", "B3LYP-D4_lengths_Å": [1.834, 1.839], "ωB97M-V_bond_orders": [0.84, 0.82]}, {"donor": "H₂O", "B3LYP-D4_lengths_Å": [2.788], "ωB97M-V_bond_orders": [0.06]}], "ωB97M-V_charges_e": {"V": 1.47, "C₆H₄O₂": -1.15, "OH, on average": -0.42, "O": -0.53, "H₂O": 0.05}, "most_positive_proton": {"on": "O", "ωB97M-V_charge_e": 0.415, "B3LYP-D4_bond_length_Å": 0.97}, "ωB97M-V_levels_eV": {"highest filled": -7.624, "lowest empty": -0.22}, "ωB97M-V_dipole_D": 10.84, "ωB97M-V_SMD_solvation_energy_kJ_per_mol": -282.6, "CCSD_T1_diagnostic": 0.0259, "B3LYP-D4_zero_point_energy_kJ_per_mol": 369.2, "symmetry_number": 1, "searched": {"relaxations by the learned potential": 352, "constitutions ranked by DFT": 45, "forms that DFT began to relax": 18}, "other_forms": [{"form": "[VO₂(C₆H₅O₂)(OH)]⁻", "spin": "singlet", "shape": "tetrahedral", "donors": {"phenolic O of C₆H₅O₂": 1, "O": 2, "OH": 1}, "the_ligands'_movable_protons_are_on": {"phenolic O": 1}, "free_energy_above_it_with_no_outer_waters_kJ_per_mol": {"ωB97M-V": -20.5, "PBE0-D3(BJ)": -21.5, "r²SCAN-D4": -3.6, "LC-ωPBE-D3(BJ)": -27.5}}], "B3LYP-D4_harmonic_wavenumbers_cm⁻¹": "48 81 84 92 110 143 160 212 226 238 247 256 290 315 320 352 391 424 447 458 531 546 574 588 613 623 644 739 753 757 771 838 868 883 943 987 1004 1032 1106 1144 1232 1287 1292 1386 1479 1506 1580 1624 1631 3172 3181 3188 3195 3740 3766 3789 3846", "B3LYP-D4_atoms_Å": "V 0.000 0.000 0.000; O -1.111 -1.106 1.162; C -1.251 -0.713 2.436; C -1.974 -1.375 3.429; C -2.014 -0.819 4.720; C -1.339 0.374 5.005; C -0.608 1.041 4.007; C -0.570 0.492 2.725; O 0.080 0.997 1.667; H -2.496 -2.307 3.197; H -2.576 -1.328 5.507; H -1.377 0.794 6.014; H -0.076 1.972 4.219; O 0.177 -1.528 -1.009; O 1.602 0.785 -0.427; O -1.019 0.850 -0.885; O 1.956 -1.325 1.479; H 0.495 -2.305 -0.523; H 2.312 0.433 0.136; H 1.674 -1.320 2.407; H 2.033 -2.265 1.257", "forms_compared_with_outer_waters": {"about": "Each is from its own search, and as DFT left it. Their free energies are by ωB97M-V and B3LYP-D4's vibrations, since the learned potential's were in doubt here.", "forms": [{"form": "[VO(C₆H₄O₂)(OH)₂]⁻", "spin": "singlet", "shape": "square pyramidal", "donors": {"phenolic O of C₆H₄O₂": 2, "OH": 2, "O": 1}, "free_energy_kJ_per_mol": 0}, {"form": "[VO₂(C₆H₅O₂)(OH)]⁻", "spin": "singlet", "shape": "tetrahedral", "donors": {"phenolic O of C₆H₅O₂": 1, "O": 2, "OH": 1}, "the_ligands'_movable_protons_are_on": {"phenolic O": 1}, "free_energy_kJ_per_mol": 5}]}, "its_clusters_with_outer_waters": [{"its_form_in_this_cluster": {"form": "[VO(C₆H₄O₂)(OH)₂]⁻", "spin": "singlet", "shape": "square pyramidal", "donors": {"phenolic O of C₆H₄O₂": 2, "OH": 2, "O": 1}}, "hydrogen_bonds_given_to_the_outer_waters": 1, "hydrogen_bonds_taken_from_them": 5, "ωB97M-V_charge_on_them_e": -0.21, "B3LYP-D4_bonds_to_the_centre_Å": {"phenolic O of C₆H₄O₂": [1.946, 1.96], "O": [1.589], "OH": [1.818, 1.85]}, "ωB97M-V_chemical_potential_less_that_with_no_outer_waters_kJ_per_mol": -9.1}], "the_first_cluster's_B3LYP-D4_atoms_Å": "V 0.000 0.000 0.000; O -0.617 -1.383 1.222; C -1.019 -1.002 2.448; C -1.464 -1.848 3.464; C -1.841 -1.278 4.693; C -1.777 0.106 4.889; C -1.324 0.956 3.866; C -0.938 0.390 2.652; O -0.447 1.054 1.591; H -1.514 -2.926 3.299; H -2.191 -1.927 5.500; H -2.079 0.535 5.848; H -1.263 2.036 4.011; O 0.864 -1.315 -0.911; O 1.136 1.401 -0.410; O -1.231 0.277 -0.965; O 2.274 -0.381 1.642; H 1.538 -1.851 -0.431; H 1.784 1.522 0.305; H 2.120 -0.381 2.618; H 2.438 -1.319 1.414; O 3.256 0.845 -2.105; H 3.445 1.650 -2.609; H 2.407 1.033 -1.642; O -0.083 5.190 1.067; H 0.251 4.482 1.671; H -1.034 5.022 0.987; O 1.431 4.095 -1.041; H 1.199 3.145 -0.948; H 0.847 4.544 -0.388; O 4.381 1.007 0.508; H 3.694 0.481 0.985; H 4.129 0.919 -0.437; O -0.547 -3.435 -1.938; H -0.053 -2.617 -1.689; H -0.004 -3.858 -2.620; O 3.355 3.537 1.024; H 3.771 2.664 0.821; H 2.849 3.778 0.218; O -0.107 -4.002 0.776; H -0.288 -4.045 -0.190; H -0.351 -3.067 0.999; O 1.079 3.136 2.510; H 0.581 2.378 2.117; H 1.926 3.204 2.001; O 1.902 -0.446 4.373; H 1.830 0.505 4.640; H 1.018 -0.814 4.527; O 2.439 -2.984 0.659; H 1.631 -3.546 0.751; H 3.128 -3.543 0.273; O 1.805 2.221 4.969; H 1.515 2.598 4.098; H 1.087 2.430 5.584; O -1.703 -5.711 2.232; H -1.134 -6.060 2.933; H -1.119 -5.105 1.714"}], "notes_on_the_results": {"doubts": ["[VO₂(OH)₂]⁻: CCSD's T1 diagnostic is large, at 0.032, so CCSD(T) is less sure than usual."]}, "run_times": ["a search by a learned potential (OrbMol-v2, with a cheap continuum), with single points by B3LYP-D4 in C-PCM water in PySCF, 3 runs (3 to 14 atoms): 18 to 140 s each on 8 vCPUs (AMD EPYC).", "relaxation of the likeliest forms by B3LYP-D4 in C-PCM water, in PySCF, 5 runs (3 to 14 atoms): 17 to 117 s each on 4 vCPUs (AMD EPYC, Intel Xeon).", "a search by a learned potential (OrbMol-v2, with a cheap continuum), with single points and forces by B3LYP-D4 in C-PCM water in PySCF, 2 runs (16 to 27 atoms): 152 to 1,119 s each on 8 vCPUs (AMD EPYC).", "a search by a learned potential (OrbMol-v2, with a cheap continuum and a closed-shell stand-in for the centre), with single points by B3LYP-D4 in C-PCM water in PySCF (13 atoms): 62 s on 8 vCPUs (AMD EPYC).", "a search by a learned potential (OrbMol-v2, with a cheap continuum and a closed-shell stand-in for the centre), with single points and forces by B3LYP-D4 in C-PCM water in PySCF, 2 runs (16 to 27 atoms): 234 to 1,304 s each on 8 vCPUs (AMD EPYC, Intel Xeon).", "vibrations by B3LYP-D4 in C-PCM water, in PySCF, 3 runs (3 to 14 atoms): 5 to 352 s each on 4 vCPUs (AMD EPYC).", "def2-TZVPD single points in PySCF, in four functionals in SMD water, and in ωB97M-V also in C-PCM and a vacuum, 10 runs (3 to 21 atoms): 11 to 1,039 s each on 4 vCPUs (AMD EPYC, Intel Xeon).", "a search for forms with more bound waters by a learned potential (OrbMol-v2, with a cheap continuum), with single points by B3LYP-D4 in C-PCM water in PySCF, 2 runs (13 to 24 atoms): 42 to 88 s each on 8 vCPUs (AMD EPYC, Intel Xeon).", "a search of outer waters by a learned potential (OrbMol-v2, with a cheap continuum), 8 runs (43 to 57 atoms): 366 to 1,308 s each on 32 vCPUs (AMD EPYC, Intel Xeon).", "relaxation with outer waters by B3LYP-D4 in C-PCM water, in PySCF, 13 runs (43 to 57 atoms): 383 to 1,739 s each on 16 vCPUs (AMD EPYC, Intel Xeon).", "a search of outer waters by a learned potential (OrbMol-v2, with a cheap continuum), with a closed-shell stand-in for the centre, 5 runs (43 to 57 atoms): 455 to 1,633 s each on 32 vCPUs (AMD EPYC, Intel Xeon).", "vibrations with outer waters by B3LYP-D4 in C-PCM water, in PySCF, 14 runs (43 to 57 atoms): 1,084 to 3,018 s each on 32 vCPUs (AMD EPYC, Intel Xeon).", "def2-TZVPD single points in PySCF, in three functionals in SMD water, 6 runs (43 to 50 atoms): 637 to 996 s each on 16 vCPUs (AMD EPYC, Intel Xeon).", "relaxation of the likeliest forms by B3LYP-D4 in C-PCM water, in PySCF, 2 runs (21 atoms): 732 to 860 s each on 8 vCPUs (AMD EPYC, Intel Xeon).", "vibrations by B3LYP-D4 in C-PCM water, in PySCF, 2 runs (18 to 21 atoms): 397 to 657 s each on 16 vCPUs (AMD EPYC, Intel Xeon).", "def2-TZVPD single points in PySCF, in three functionals in SMD water, 2 runs (54 to 57 atoms): 1,903 to 2,256 s each on 32 vCPUs (AMD EPYC, Intel Xeon)."]}